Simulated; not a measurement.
{"formula": "Ba3YFe2O9", "space_group": "P3m1", "property": "phonon spectrum", "method": {"name": "harmonic phonons by finite displacements in r²SCAN+U", "program": "The DFT code for the forces and phonopy 4.13 for the interpolation, with our own scripts for the force constants and sums", "known_error": "In our tests of r²SCAN on magnetic insulators, mostly with a U, the highest optical frequency at Γ, without any longitudinal shift, was typically 1% from the measured one and at worst 35% (17 crystals), and the entropy, which lacks the spins' part, up to 22% too low (4)."}, "notes": ["The force constants are from frozen waves at 4 distinct wavevectors, on a superlattice that is at least 11 Å across.", "The LO–TO splitting is from Born charges and ε∞ found by perturbation theory with PBEsol+U, on the crystal as relaxed in PBEsol+U, with a U of 3.5 eV on Fe, so the longitudinal modes and the highest frequency are less sure than the rest.", "The sums over the modes are given whether or not the crystal survives to each temperature, and leave out anharmonicity, thermal expansion and the spins' part.", "The forces are those of its calculated ferrimagnetic order at 0 K.", "An instability between the calculated wavevectors could be missed, as could a weak one to a uniform strain.", "The Debye temperature is that of a Debye spectrum with the same mean frequency, and can lie far from the usual one, which rests on the sound waves.", "The dispersion's lines are in the reciprocal axes of the conventional cell, and run from Γ up to the wave that doubles the primitive cell. A point with * is interpolated, which is least sure for the lowest branches, and can make a real mode imaginary. At ζ = 0 the longitudinal modes have their shift for that direction.", "The remaining notes are on the crystal's structure and ground state.", "In our tests on oxides, the gap in r²SCAN with a U missed measured ones by 0.5 eV on average, and was about as often too wide as too narrow.", "r²SCAN+U can choose the wrong magnetic order, or give one to a crystal that really has none."], "caution": "The crystal's structure or ground state is in some doubt; see the notes after the results.", "structure": {"cell": {"a": 5.823, "c": 14.363}, "sites": [["Ba", "1a", 0, 0, 0], ["Ba", "1a", 0, 0, 0.4993], ["Ba", "1b", "1/3", "2/3", 0.1521], ["Ba", "1b", "1/3", "2/3", 0.8541], ["Ba", "1c", "2/3", "1/3", 0.3392], ["Ba", "1c", "2/3", "1/3", 0.6631], ["Y", "1a", 0, 0, 0.2484], ["Y", "1a", 0, 0, 0.7503], ["Fe", "1b", "1/3", "2/3", 0.4088], ["Fe", "1b", "1/3", "2/3", 0.5896], ["Fe", "1c", "2/3", "1/3", 0.0915], ["Fe", "1c", "2/3", "1/3", 0.9061], ["O", "3d", 0.1799, 0.8201, 0.3427], ["O", "3d", 0.1803, 0.8197, 0.6552], ["O", "3d", 0.4757, 0.5243, 0.4979], ["O", "3d", 0.52, 0.48, 0.0117], ["O", "3d", 0.8195, 0.1805, 0.1662], ["O", "3d", 0.8279, 0.1721, 0.8368]], "relaxed_in": "r²SCAN+U (U = 2.5 eV on Fe)", "starting_structure": "a guess, made by putting other elements into another crystal's structure, and relaxing or resizing it with learned potentials"}, "values": {"has_imaginary_modes": false, "highest_frequency_cm-1": 771, "optical_frequencies_at_gamma_cm-1": [50, 54, 54, 61, 66, 66, 72, 81, 81, 82, 98, 99, 99, 100, 100, 109, 109, 110, 123, 123, 127, 130, 130, 135, 142, 142, 149, 174, 176, 176, 182, 195, 198, 198, 202, 202, 223, 223, 237, 250, 259, 271, 271, 282, 282, 297, 297, 307, 307, 309, 316, 332, 332, 335, 336, 336, 392, 396, 396, 410, 410, 413, 413, 419, 429, 429, 433, 443, 443, 455, 469, 469, 521, 526, 526, 553, 553, 560, 572, 572, 579, 587, 587, 605, 656, 738, 771], "frequencies_at_zone_boundary_cm-1": {"A": [32, 32, 34, 34, 54, 54, 63, 69, 69, 74, 83, 83, 85, 97, 99, 99, 102, 102, 105, 107, 107, 121, 121, 127, 132, 132, 136, 138, 138, 143, 158, 178, 178, 193, 196, 196, 208, 208, 218, 218, 223, 246, 250, 258, 274, 274, 282, 282, 297, 297, 307, 307, 315, 332, 332, 333, 334, 334, 368, 394, 397, 397, 410, 410, 413, 413, 423, 429, 429, 432, 442, 442, 469, 469, 509, 526, 526, 529, 553, 553, 571, 572, 572, 587, 587, 587, 606, 704, 739, 771], "M": [48, 59, 68, 74, 76, 79, 85, 86, 90, 90, 93, 95, 96, 98, 99, 106, 108, 117, 127, 128, 130, 132, 142, 144, 151, 161, 166, 166, 175, 178, 195, 196, 202, 202, 203, 213, 214, 215, 220, 230, 235, 246, 247, 260, 276, 281, 283, 288, 290, 293, 298, 302, 305, 309, 321, 327, 340, 341, 357, 382, 396, 400, 410, 415, 415, 426, 430, 440, 442, 442, 450, 453, 462, 465, 489, 498, 521, 524, 540, 550, 551, 571, 579, 588, 590, 640, 647, 695, 713, 742], "L": [48, 59, 68, 75, 76, 79, 84, 87, 89, 90, 94, 94, 95, 98, 101, 104, 106, 119, 123, 127, 131, 132, 138, 139, 164, 167, 169, 170, 172, 180, 186, 190, 199, 202, 203, 211, 212, 221, 222, 233, 233, 242, 245, 264, 277, 280, 283, 284, 293, 294, 300, 300, 309, 320, 325, 325, 327, 334, 362, 386, 396, 403, 410, 414, 415, 430, 431, 432, 441, 442, 442, 453, 465, 469, 490, 496, 522, 524, 539, 551, 553, 571, 579, 588, 588, 641, 647, 696, 715, 741]}, "dispersion_cm-1": {"(ζ, 0, 0)": {"ζ = 0": [0, 0, 0, 50, 54, 55, 61, 66, 66, 72, 81, 81, 82, 98, 99, 99, 100, 102, 109, 109, 110, 123, 124, 127, 130, 135, 142, 142, 149, 153, 174, 176, 176, 182, 195, 198, 199, 202, 202, 223, 237, 250, 251, 259, 271, 274, 282, 286, 297, 301, 307, 309, 309, 316, 332, 332, 335, 336, 336, 392, 396, 397, 410, 412, 413, 415, 419, 429, 430, 433, 443, 446, 455, 469, 471, 521, 526, 538, 553, 555, 560, 572, 579, 584, 587, 605, 619, 656, 738, 771], "ζ = 1/4*": [43, 50, 57, 64, 69, 73, 75, 81, 84, 89, 90, 91, 94, 100, 100, 104, 106, 109, 113, 117, 123, 125, 129, 135, 139, 145, 151, 158, 163, 165, 170, 177, 183, 195, 198, 204, 209, 214, 218, 223, 227, 247, 261, 264, 270, 270, 282, 291, 296, 298, 304, 305, 306, 314, 326, 327, 332, 339, 349, 386, 396, 404, 409, 412, 414, 423, 426, 429, 432, 440, 443, 456, 465, 467, 482, 488, 525, 538, 543, 552, 553, 572, 582, 588, 588, 627, 640, 669, 726, 754], "ζ = 1/2": [48, 59, 68, 74, 76, 79, 85, 86, 90, 90, 93, 95, 96, 98, 99, 106, 108, 117, 127, 128, 130, 132, 142, 144, 151, 161, 166, 166, 175, 178, 195, 196, 202, 202, 203, 213, 214, 215, 220, 230, 235, 246, 247, 260, 276, 281, 283, 288, 290, 293, 298, 302, 305, 309, 321, 327, 340, 341, 357, 382, 396, 400, 410, 415, 415, 426, 430, 440, 442, 442, 450, 453, 462, 465, 489, 498, 521, 524, 540, 550, 551, 571, 579, 588, 590, 640, 647, 695, 713, 742]}, "(ζ, ζ, 0)": {"ζ = 0": [0, 0, 0, 50, 54, 55, 61, 66, 66, 72, 81, 81, 82, 98, 99, 99, 100, 102, 109, 109, 110, 123, 124, 127, 130, 135, 142, 142, 149, 153, 174, 176, 176, 182, 195, 198, 199, 202, 202, 223, 237, 250, 251, 259, 271, 274, 282, 286, 297, 301, 307, 309, 309, 316, 332, 332, 335, 336, 336, 392, 396, 397, 410, 412, 413, 415, 419, 429, 430, 433, 443, 446, 455, 469, 471, 521, 526, 538, 553, 555, 560, 572, 579, 584, 587, 605, 619, 656, 738, 771], "ζ = 1/3*": [46, 58, 68, 72, 74, 77, 79, 90, 92, 93, 93, 100, 102, 102, 107, 112, 114, 116, 129, 131, 137, 143, 153, 159, 159, 165, 170, 172, 177, 181, 184, 186, 187, 194, 196, 203, 216, 223, 233, 238, 239, 239, 259, 266, 270, 281, 282, 286, 287, 294, 297, 300, 306, 309, 327, 336, 336, 338, 353, 380, 400, 401, 408, 416, 417, 429, 431, 439, 442, 443, 449, 451, 454, 464, 497, 498, 518, 519, 533, 546, 553, 571, 581, 589, 620, 647, 667, 679, 707, 732], "ζ = 1/2": [48, 59, 68, 74, 76, 79, 85, 86, 90, 90, 93, 95, 96, 98, 99, 106, 108, 117, 127, 128, 130, 132, 142, 144, 151, 161, 166, 166, 175, 178, 195, 196, 202, 202, 203, 213, 214, 215, 220, 230, 235, 246, 247, 260, 276, 281, 283, 288, 290, 293, 298, 302, 305, 309, 321, 327, 340, 341, 357, 382, 396, 400, 410, 415, 415, 426, 430, 440, 442, 442, 450, 453, 462, 465, 489, 498, 521, 524, 540, 550, 551, 571, 579, 588, 590, 640, 647, 695, 713, 742]}, "(0, 0, ζ)": {"ζ = 0": [0, 0, 0, 50, 54, 54, 64, 66, 66, 75, 81, 81, 85, 99, 99, 100, 100, 100, 109, 109, 114, 123, 123, 130, 130, 133, 135, 142, 142, 149, 175, 176, 176, 182, 195, 198, 198, 202, 202, 223, 223, 250, 259, 263, 271, 271, 282, 282, 297, 297, 307, 307, 316, 325, 332, 332, 336, 336, 363, 394, 396, 396, 410, 410, 413, 413, 422, 429, 429, 433, 443, 443, 469, 469, 497, 526, 526, 533, 553, 553, 572, 572, 572, 584, 587, 587, 607, 702, 738, 771], "ζ = 1/4*": [16, 16, 34, 47, 47, 52, 64, 68, 68, 75, 82, 82, 84, 99, 99, 99, 101, 101, 108, 108, 111, 122, 122, 130, 131, 131, 134, 141, 141, 153, 154, 177, 177, 194, 197, 197, 205, 205, 206, 221, 221, 250, 257, 259, 273, 273, 282, 282, 297, 297, 307, 307, 315, 330, 332, 332, 335, 335, 366, 394, 396, 396, 410, 410, 413, 413, 422, 429, 429, 433, 443, 443, 469, 469, 503, 526, 526, 531, 553, 553, 571, 572, 572, 586, 587, 587, 606, 703, 738, 771], "ζ = 1/2": [32, 32, 34, 34, 54, 54, 63, 69, 69, 74, 83, 83, 85, 97, 99, 99, 102, 102, 105, 107, 107, 121, 121, 127, 132, 132, 136, 138, 138, 143, 158, 178, 178, 193, 196, 196, 208, 208, 218, 218, 223, 246, 250, 258, 274, 274, 282, 282, 297, 297, 307, 307, 315, 332, 332, 333, 334, 334, 368, 394, 397, 397, 410, 410, 413, 413, 423, 429, 429, 432, 442, 442, 469, 469, 509, 526, 526, 529, 553, 553, 571, 572, 572, 587, 587, 587, 606, 704, 739, 771]}}, "density_of_states": {"bin_width_cm-1": 40, "percent_of_modes": [0, 7, 14, 9, 8, 8, 5, 9, 5, 2, 9, 6, 2, 5, 4, 1, 2, 1, 1, 0]}, "mean_frequency_cm-1": 297, "mean_frequency_by_element_cm-1": {"Ba": 95, "Y": 209, "Fe": 320, "O": 370}, "debye_temperature_of_the_mean_frequency_K": 570, "widest_gap_cm-1": 12, "branch_groups": [{"branches": 59, "range_cm-1": [0, 368], "kinetic_energy_percent": {"O": 47, "Ba": 30, "Fe": 13}}, {"branches": 31, "range_cm-1": [380, 771], "kinetic_energy_percent": {"O": 85, "Fe": 15}}], "zero_point_energy_meV_per_atom": 55.3, "vibrational_free_energy_meV_per_atom": {"50 K": 55, "100 K": 53, "200 K": 40, "298 K": 20, "600 K": -82, "1000 K": -274}, "vibrational_entropy_J_per_K_mol_atoms": {"50 K": 2.2, "100 K": 7.1, "200 K": 16.4, "298 K": 24.0, "600 K": 39.6, "1000 K": 51.9}, "isochoric_heat_capacity_J_per_K_mol_atoms": {"50 K": 4.5, "100 K": 10.0, "200 K": 17.1, "298 K": 20.4, "600 K": 23.6, "1000 K": 24.4}, "isochoric_specific_heat_at_298_K_J_per_g_K": 0.405, "mean_on_site_force_constant_N_per_m": {"Ba": 85, "Y": 265, "Fe": 411, "O": 155}, "rms_displacement_along_one_axis_at_298_K_Å": {"Ba": 0.091, "Y": 0.062, "Fe": 0.061, "O": 0.095}, "rms_displacement_along_one_axis_at_0_K_Å": {"Ba": 0.038, "Y": 0.033, "Fe": 0.036, "O": 0.061}, "rms_displacement_by_axis_at_298_K_Å": {"Ba": {"c": 0.103, "perpendicular to c": 0.084}, "Y": {"c": 0.06, "perpendicular to c": 0.063}, "Fe": {"c": 0.06, "perpendicular to c": 0.062}, "O": {"c": 0.094, "perpendicular to c": 0.096}}}, "ground_state": {"method": "r²SCAN+U", "program": "dft", "energy_above_hull_meV_per_atom": 8, "magnetic_order": "ferrimagnetic", "kind_of_order_is_decided_in_this_method": false}, "notes_on_the_results": {"notes": ["The optical frequencies at Γ are without the shift of the longitudinal modes, which takes none above the highest.", "The zone's boundary is listed only where a wave doubles the cell. The softest mode there has 53% of its kinetic energy on Ba, 21% on O, 13% on Fe and 13% on Y, and moves the atoms mostly perpendicular to c.", "The remaining notes are on the crystal's structure and ground state.", "The crystal's relaxation began in space group P6_3/mmc with 30 atoms in the primitive cell, and didn't keep that symmetry.", "Another structure of this formula, one built by analogy with a form of Ba₃YRu₂O₉, in space group Cmc2_1, lies 6 meV per atom below the crystal.", "The magnetic order is undecided, since the states that were compared may fill their orbitals differently.", "Against the structure on which the magnetic orders were first compared, the lowest one's relaxation shifts atoms by up to 0.15 Å."]}, "run_times": {"this_property": ["r²SCAN+U single point, 181 runs (spin-polarised): from 54 s (30 atoms, 192 k-points) to 5.7 min (60 atoms, 96 k-points) on 16 vCPUs (AMD EPYC), summing to 11 h.", "PBEsol+U single point, 6 runs (30 atoms, 36 k-points, spin-polarised): 27 to 63 s each on 4 vCPUs (AMD EPYC), summing to 5.1 min.", "PBEsol+U single point, 2 runs (30 atoms, spin-polarised): 27 s (144 k-points) and 33 s (192 k-points) on 16 vCPUs (AMD EPYC).", "PBEsol+U search for the lowest filling of the orbitals (30 atoms, 9 k-points, spin-polarised, light settings): 31 s on 4 vCPUs (AMD EPYC).", "PBEsol+U relaxation (30 atoms, 50 k-points, spin-polarised, 11 steps): 47 s on 16 vCPUs (AMD EPYC).", "PBEsol+U single point with band energies, 2 runs (30 atoms, 144 k-points, spin-polarised): 34 s (bands at 27 k-points) and 53 s (bands at 59 k-points) on 16 vCPUs (AMD EPYC).", "PBEsol+U DFPT permittivity and Born charges with their ground state (30 atoms, 144 k-points, further k-points of its own for the field's response, spin-polarised): 3.4 min on 16 vCPUs (AMD EPYC).", "phonopy, phonon spectrum and thermal properties from given force constants (30 atoms): 9 s on 4 vCPUs (AMD EPYC).", "phonopy, phonon density of states from given force constants (30 atoms): 5 s on 4 vCPUs (AMD EPYC).", "phonopy, phonon dispersion from given force constants (30 atoms): 2 s on 4 vCPUs (AMD EPYC).", "Together these used 171 vCPU-hours."]}}